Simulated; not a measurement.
{"formula": "FeCoIr4", "space_group": "Cmc2_1", "property": "magnetic ground state among collinear orders", "method": {"name": "r²SCAN", "program": "dft", "known_error": "On metals of V to Ni other than oxides and halides in our tests, it told rightly whether a magnet has a net moment or is an antiferromagnet in 82 of 96, made strong magnets' net moments 14% too large on average, and gave moments to 13 of 22 that have no magnetic order. Its competing phases and elements may have used any of our builds. Put on one zero, their energies agreed within 0.13 meV per atom in nine of ten, but about one magnetic run in fifty ended in another state."}, "notes": ["The moments are spins alone, and a site's is that within a sphere whose radius is about 0.4 of its atom's shortest bond.", "A label such as Ir1 counts that element's sites, in the structure's order.", "The values with spin–orbit coupling rest on a further run, with no atom moved and the spins started along c. All the others leave it out.", "r²SCAN puts the magnetic metals Cr, Fe and Co too low in energy beside many of their compounds, so one that has been made can seem unstable, most of all where that element is among its competing phases.", "Plain r²SCAN's moments in the antiferromagnetic metals that we tested were about right where the measured ones are large, but 1 to 2 μB too high where those are about 2 μB or less. Plain r²SCAN also gives moments, small or large, to many metals that have no magnetic order."], "caution": "Some of these results are doubtful; see the notes after them.", "structure": {"cell": {"a": 2.703, "b": 13.758, "c": 8.673}, "sites": [["Fe", "4a", 0, 0.1714, 0], ["Co", "4a", 0, 0.2788, 0.2574], ["Ir", "4a", 0, 0.0571, 0.7584], ["Ir", "4a", 0, 0.1685, 0.507], ["Ir", "4a", 0, 0.3816, 0.7547], ["Ir", "4a", 0, 0.4941, 0.5084]], "relaxed_in": "r²SCAN", "starting_structure": "a calculated one from the Alexandria database"}, "values": {"magnetic_order": "antiferromagnetic", "kind_of_order_is_decided_in_this_method": true, "net_moment_μB_per_formula_unit": 0.0, "site_moments_μB": {"Fe": [3.17, -3.17], "Co": [1.91, -1.91], "Ir1": [0.17, -0.17], "Ir2": [0.25, -0.25], "Ir3": [0.19, -0.19], "Ir4": [0.09, -0.09]}, "with_spin_orbit": {"sizes_of_spin_moments_μB": {"Fe": 3.15, "Co": 1.89, "Ir": {"from": 0.08, "to": 0.23}}}, "without_it_on_the_same_k_points": {"sizes_of_spin_moments_μB": {"Fe": 3.17, "Co": 1.91, "Ir": {"from": 0.08, "to": 0.25}}}, "list_of_orders": [{"order": "the ground state's order (spins opposed in none of the Co–Fe pairs at 2.61 Å, none at 2.67 Å, none of the Co–Co pairs at 4.61 Å, all of the Co–Fe pairs at 5.99 Å and none at 6.02 Å)", "energy_meV_per_magnetic_atom": -23}, {"order": "spins opposed in none of the Co–Fe pairs at 2.61 Å, all at 2.67 Å, all of the Co–Co pairs at 4.61 Å, all of the Co–Fe pairs at 5.99 Å and all at 6.02 Å", "energy_meV_per_magnetic_atom": -3.0}, {"order": "spins opposed in none of the Co–Fe pairs at 2.61 Å, all at 2.67 Å, all of the Co–Co pairs at 4.61 Å, none of the Co–Fe pairs at 5.99 Å and all at 6.02 Å", "energy_meV_per_magnetic_atom": -0.9}, {"order": "parallel spins", "energy_meV_per_magnetic_atom": 0}, {"order": "spins opposed in all of the Co–Fe pairs at 2.61 Å, none at 2.67 Å, all of the Co–Co pairs at 4.61 Å, none of the Co–Fe pairs at 5.99 Å and none at 6.02 Å", "energy_meV_per_magnetic_atom": 51}, {"order": "Co opposed to Fe (spins opposed in all of the Co–Fe pairs at 2.61 Å, all at 2.67 Å, none of the Co–Co pairs at 4.61 Å, all of the Co–Fe pairs at 5.99 Å and all at 6.02 Å)", "energy_meV_per_magnetic_atom": 85}]}, "ground_state": {"method": "r²SCAN", "program": "dft", "energy_above_hull_meV_per_atom": 78}, "notes_on_the_results": {"notes": ["By their coarse meshes of k-points, the list's energies can be several meV off.", "Spins are parallel out to 5.41 Å, and opposed in all of the Co–Fe pairs at 6.00 Å and in none at 6.03 Å.", "This is the lowest state found from 15 collinear starts. The list's distances and energies, per Fe or Co atom, are from rougher runs with fewer k-points, on the structure relaxed from parallel spins. With the two compared states relaxed and with the full k-points, this state lies 23 meV per Fe or Co atom below parallel spins. The list leaves out further states, from +25 up."]}}